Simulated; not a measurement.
{"formula": "TaPd2Se3", "space_group": "P2_1/m", "property": "Bader charges", "method": {"name": "r²SCAN+rVV10, with Bader's analysis of the density", "program": "our DFT code", "known_error": "In our tests on over 100 crystals, our DFT code's and VASP's mean charges of an element differed by 0.01 e in the median, and by about 0.3 e at most, in perchlorates, where our DFT code's match a calculation with all the electrons."}, "notes": ["Sites are numbered by element in the order of the structure's list, and are given only where an element's atoms differ by 0.05 e or more.", "A Bader charge is not an oxidation state: in a salt it's usually smaller, and in an alloy it also counts how the atoms share the space.", "Our own script averages the atoms' charges, and gives any maximum of the density on a bond between two like atoms of a non-metal or metalloid to those atoms.", "Electrons between the atoms, as in an electride, count as an atom's unless the density has a maximum there.", "The values leave out spin–orbit coupling."], "values": {"mean_charges_e": {"Pd": -0.11, "Ta": 1.74, "Se": -0.51}, "charges_of_unlike_sites_e": {"Pd1": -0.16, "Pd2": -0.06, "Se1": -0.33, "Se2": -0.57, "Se3": -0.62}, "mean_basin_volumes_Å3": {"Pd": 17.9, "Ta": 13.0, "Se": 25.7}}, "structure": {"cell": {"a": 7.22, "b": 3.562, "c": 9.925, "beta": 99.38}, "sites": [["Pd", "2e", 0.0778, 0.25, 0.4232], ["Pd", "2e", 0.6113, 0.25, 0.0889], ["Ta", "2e", 0.2121, 0.25, 0.7035], ["Se", "2e", 0.5572, 0.25, 0.8102], ["Se", "2e", 0.688, 0.25, 0.4687], ["Se", "2e", 0.9644, 0.25, 0.1668]], "relaxed_in": "r²SCAN+rVV10", "starting_structure": "a calculated one from the Alexandria database"}, "ground_state": {"method": "r²SCAN+rVV10", "program": "our DFT code", "energy_above_hull_meV_per_atom": 101, "magnetic_order": "none"}, "run_times": {"this_property": ["Our DFT code, r²SCAN+rVV10 single point with Bader charges (12 atoms, 360 k-points): 34 s on 16 vCPUs (Intel Xeon)."]}}